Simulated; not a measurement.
{"formula": "CoGa2I8", "space_group": "C2/m", "property": "altermagnetism and spin splitting", "method": {"name": "r²SCAN+U+rVV10 (U = 2.3 eV on Co)", "program": "dft", "known_error": "Its classing of a given order agreed with a second analysis for all 137 antiferromagnets in our tests, so it is as sure as the calculated order and structure."}, "notes": ["The values leave out spin–orbit coupling.", "The remaining notes are on the crystal's structure and ground state.", "In our tests on five chlorides and bromides, the gap in r²SCAN with a U was up to 1.5 eV too narrow.", "With spin–orbit coupling a gap in r²SCAN+U+rVV10 is usually too narrow, so it needn't be nearer the real one than the gap without.", "r²SCAN+U+rVV10 can choose the wrong magnetic order, or give one to a crystal that really has none."], "caution": "The crystal's structure or ground state is in some doubt; see the notes after the results.", "values": {"is_altermagnet": false, "largest_spin_moment_within_a_sphere_μB": 2.63}, "structure": {"cell": {"a": 14.354, "b": 8.623, "c": 6.754, "beta": 91}, "sites": [["Co", "2a", 0, 0, 0], ["Ga", "4i", 0.1739, 0, 0.6124], ["I", "4i", 0.1744, 0, 0.2337], ["I", "4i", 0.3414, 0, 0.7275], ["I", "8j", 0.0795, 0.2273, 0.7635]], "relaxed_in": "r²SCAN+U+rVV10 (U = 2.3 eV on Co)", "starting_structure": "a calculated one from the Alexandria database"}, "ground_state": {"method": "r²SCAN+U+rVV10", "program": "dft", "energy_above_hull_meV_per_atom": 9, "magnetic_order": "antiferromagnetic"}, "notes_on_the_results": {"notes": ["In the calculated order, spins are opposed in all of the Co–Co pairs at 6.75 Å and in all at 8.37 Å. The real crystal's pattern can be another.", "It isn't an altermagnet, since a translation takes one spin's atoms to the other's, which makes the two spins' bands the same at every k-point. None of the orders that were searched is one.", "The remaining notes are on the crystal's structure and ground state.", "The crystal's relaxation moved far from the starting structure.", "The ground state's band edges weren't searched for again with spin–orbit coupling, so its gap with that may be too wide."]}}